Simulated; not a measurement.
{"formula": "Bi4Se3S3", "space_group": "Pmc2_1", "property": "Seebeck coefficient against doping and temperature", "of": {"carriers": "holes"}, "method": {"name": "Boltzmann equation at a constant relaxation time, on HSE06's bands with spin–orbit coupling, as our own script fitted them to its levels and r²SCAN's", "program": "The DFT code and BoltzTraP2 26.3.1", "known_error": "In our tests on 16 doped crystals with gaps under 1 eV in r²SCAN, it missed 66 measured coefficients by 20 μV/K in the median, and nine in ten by under 70. Our checks add no k-points between the lines that a note describes, so a value can occasionally be off by several times what they show, above all where many bands cross near an edge, as in a supercell."}, "notes": ["Each mass is that of one parabolic band with as many holes and the same conductivity or Seebeck coefficient. Those are of the holes alone, and count the undoped crystal's own among them.", "The values without an axis are for grains of all orientations side by side.", "While one sign of carrier conducts, the coefficient depends on how the relaxation time changes with energy, and not on its length. The second set of values has scattering in proportion to the density of states, which in doped crystals missed measurements by more, nearly always falling short, and sometimes had the wrong sign.", "Doping only moves the Fermi level in the static crystal's bands, which is crude at 10²¹ per cm³. Phonon drag and polarons are left out, and whether the crystal can be so doped or so heated isn't calculated.", "The remaining notes are on the crystal's structure and ground state.", "Without spin–orbit coupling, the gap in r²SCAN+rVV10 of a compound of Pb, Bi or Po can be far wider than the real one, as it is in PbTe and Bi₂Te₃.", "With spin–orbit coupling a gap in r²SCAN+rVV10 is usually too narrow, so it needn't be nearer the real one than the gap without."], "caution": "Some of these results are doubtful; see the notes after them.", "structure": {"cell": {"a": 4.062, "b": 11.312, "c": 11.572}, "sites": [["Bi", "2a", 0, 0.0877, 0], ["Bi", "2a", 0, 0.2911, 0.3265], ["Bi", "2b", 0.5, 0.2114, 0.6505], ["Bi", "2b", 0.5, 0.4215, 0.9702], ["Se", "2a", 0, 0.0469, 0.7099], ["Se", "2a", 0, 0.3846, 0.5433], ["Se", "2b", 0.5, 0.1177, 0.4337], ["S", "2a", 0, 0.3075, 0.8651], ["S", "2b", 0.5, 0.1991, 0.1063], ["S", "2b", 0.5, 0.4456, 0.2738]], "relaxed_in": "r²SCAN+rVV10", "starting_structure": "a calculated one from the Materials Project"}, "values": {"net_doping_per_cm3": [1e+18, 1e+19, 1e+20, 1e+21], "seebeck_coefficient_microvolt_per_K": {"300 K": [510, 315, 141, 48], "600 K": [619, 421, 233, 103], "900 K": [608, 499, 307, 152]}, "seebeck_coefficient_with_scattering_by_density_of_states_microvolt_per_K": {"300 K": [429, 236, 81, -14], "600 K": [538, 341, 154, 12], "900 K": [461, 405, 213, 51]}, "seebeck_coefficient_by_axis_microvolt_per_K": {"a": {"300 K": [524, 329, 156, 48], "600 K": [634, 436, 247, 108], "900 K": [620, 512, 319, 159]}, "b": {"300 K": [489, 294, 118, 54], "600 K": [600, 403, 217, 112], "900 K": [629, 493, 303, 161]}, "c": {"300 K": [530, 334, 154, 39], "600 K": [621, 423, 230, 77], "900 K": [550, 482, 289, 120]}}, "conductivity_over_relaxation_time_1e18_per_ohm_m_s": {"300 K": [0.03, 0.29, 2.5, 12], "600 K": [0.02, 0.19, 1.8, 11], "900 K": [0.015, 0.14, 1.3, 10]}, "conductivity_over_relaxation_time_by_axis_1e18_per_ohm_m_s": {"a": {"300 K": [0.033, 0.33, 2.9, 17], "600 K": [0.025, 0.24, 2.3, 16], "900 K": [0.02, 0.19, 1.8, 14]}, "b": {"300 K": [0.039, 0.38, 2.8, 10], "600 K": [0.022, 0.21, 1.9, 10], "900 K": [0.016, 0.15, 1.4, 9.9]}, "c": {"300 K": [0.017, 0.17, 1.6, 7.9], "600 K": [0.012, 0.12, 1.2, 6.9], "900 K": [0.0097, 0.086, 0.82, 5.7]}}, "undoped_seebeck_coefficient_microvolt_per_K": {"600 K": -350, "900 K": -290}, "undoped_seebeck_coefficient_with_scattering_by_density_of_states_microvolt_per_K": {"600 K": -527, "900 K": -453}, "undoped_seebeck_coefficient_by_axis_microvolt_per_K": {"a": {"600 K": -329, "900 K": -302}, "b": {"600 K": -128, "900 K": -145}, "c": {"600 K": -579, "900 K": -408}}, "undoped_conductivity_over_relaxation_time_1e18_per_ohm_m_s": {"600 K": 0.00012, "900 K": 0.0075}, "undoped_conductivity_over_relaxation_time_by_axis_1e18_per_ohm_m_s": {"a": {"600 K": 0.00014, "900 K": 0.01}, "b": {"600 K": 0.0001, "900 K": 0.006}, "c": {"600 K": 0.00011, "900 K": 0.0065}}, "undoped_carriers_of_each_sign_per_cm3": {"600 K": 2000000000000000.0, "900 K": 1.6e+17}, "fermi_level_below_the_valence_band_top_eV": {"300 K": [-0.09, -0.02, 0.05, 0.2], "600 K": [-0.25, -0.13, 0.0, 0.18], "900 K": [-0.44, -0.26, -0.08, 0.14]}, "conductivity_mass_in_electron_masses": {"300 K": [0.95, 0.97, 1.1, 2.4], "600 K": [1.4, 1.5, 1.6, 2.5], "900 K": [2.0, 2.0, 2.1, 2.8]}, "seebeck_mass_in_electron_masses": {"300 K": [1.1, 1.1, 1.2, 1.6], "600 K": [1.3, 1.3, 1.4, 1.9], "900 K": [1.6, 1.6, 1.7, 2.1]}, "highest_power_factor_over_relaxation_time_1e10_W_per_m_K2_s": {"300 K": 4.9, "600 K": 12, "900 K": 23}, "doping_at_that_power_factor_per_cm3": {"300 K": 8e+19, "600 K": 1e+21, "900 K": 1e+21}, "seebeck_coefficient_at_that_power_factor_microvolt_per_K": {"300 K": 156, "600 K": 103, "900 K": 152}, "gap_of_these_bands_eV": 1.11}, "ground_state": {"method": "r²SCAN+rVV10", "program": "dft", "energy_above_hull_meV_per_atom": 11, "magnetic_order": "none"}, "notes_on_the_results": {"notes": ["The bands are r²SCAN's, corrected by a fit to HSE06's own levels at 34 k-points. Near the edges the fit misses a point that is left out of it by about 4 meV, on average.", "The bands have a gap of 1.11 eV, against a gap of 0.88 eV in r²SCAN with spin–orbit coupling.", "Within 0.3 eV of their top, the valence bands have maxima at a point near k = (0, 0.22, 0) (2 valleys, in one spin–orbit branch), at a point near k = (0, 0.19, 0) (2 valleys, in one spin–orbit branch, 0.02 eV lower), at a point near k = (0, 0.14, 0.5) (2 valleys, 0.17 eV lower) and at the zone-boundary point k = (0, 0.5, 0) (one valley, 0.20 eV lower). Here k is in the reciprocal axes of the conventional cell. Valleys with a barrier of under 15 meV between them count as one. Where the coupling parts the spins, a valley that is named for a point may lie beside it. Where two bands cross, the interpolation can make the crossing look like a valley.", "The sums count the calculated bands' states within 1.2 eV of the band edges, with BoltzTraP2's limit on the Fermi function's argument (fd._FD_XMAX) set to 60. For the second set, our script finds the mean squared velocity at each energy in bins of 0.005 meV, on up to eight randomly shifted k-meshes.", "BoltzTraP2 interpolated the bands from 666 k-points that symmetry leaves distinct, and misses further points near the edges by about 2 meV. The crystal's lattice planes lie up to 11.6 Å apart, so each k-point near a band edge was put on a line of 16 across the zone, at right angles to those planes. As a check, the sums were repeated with lines of half as many, and with a Fourier series that is smoother from one line to the next, each time with other random shifts. That changes the given tables of Seebeck coefficients and conductivities by 3% or less, with a coefficient's size taken as at least 86 μV/K and at most 500.", "The undoped crystal's own electrons and holes change the coefficient by 10 μV/K or more up to 10¹⁸ per cm³ at 900 K, and the second set's often at heavier doping and lower temperature too. Those values hang on the gap, and on giving electrons and holes the same relaxation time.", "The undoped values hang on the gap, and the coefficient above all on the assumption that electrons and holes have the same relaxation time. At 600 K they hold only for a perfect crystal, since a real one's defects can outnumber so few carriers. At 300 K so few carriers cross the gap that they aren't given.", "The highest power factor is sought among the dopings of 10¹⁷ to 10²¹ per cm³ that give the coefficient the carriers' own sign, and leave the Fermi level within 0.5 eV of the gap. At 600 and 900 K it is still rising at one of those limits."]}, "run_times": {"this_property": ["r²SCAN single point, 2 runs (20 atoms): 25 s (20 k-points) and 49 s (84 k-points) on 4 vCPUs (AMD EPYC).", "r²SCAN single point with band energies, 2 runs (20 atoms, 20 k-points): 19 s (bands at 18 k-points) and 28 s (bands at 59 k-points) on 16 vCPUs (AMD EPYC).", "r²SCAN single point with band energies (20 atoms, 20 k-points, bands at 7 k-points): 31 s on 4 vCPUs (AMD EPYC).", "r²SCAN+SOC single point with band energies, 6 runs (20 atoms, 20 k-points): from 32 s (bands at 4 k-points) to 95 s (bands at 43 k-points) on 16 vCPUs (AMD EPYC), summing to 7.5 min.", "Gaussian-process model of a hybrid's correction to the bands, 3 runs: 2 s each on 4 vCPUs (AMD EPYC), summing to 6 s.", "HSE06+SOC single point with band energies, 4 runs (20 atoms, 6 k-points, light settings): from 2.1 min (bands at 6 k-points) to 8.1 min (bands at 9 k-points) on 32 vCPUs, summing to 18 min.", "r²SCAN+SOC single point with band energies, 9 runs (20 atoms, 20 k-points): from 1.9 min to 6.0 min (both of those: bands at 56 k-points) on 16 vCPUs (Intel Xeon), summing to 31 min.", "BoltzTraP2, band interpolation and Boltzmann transport, 3 runs (20 atoms, 40 bands): from 25 s (352 irreducible k-points) to 34 s (666 irreducible k-points) on 4 vCPUs (AMD EPYC), summing to 89 s.", "BoltzTraP2, band interpolation and search for valleys (20 atoms, 40 bands, 167 irreducible k-points): 3 s on 4 vCPUs (AMD EPYC).", "Together these used 20 vCPU-hours."]}}